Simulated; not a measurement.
{"formula": "HfCu2Zn3", "space_group": "P6/mmm", "property": "electric field gradients and quadrupole couplings", "method": {"name": "r²SCAN", "program": "dft", "known_error": "In our tests on 74 crystals, 83 quadrupole couplings of various elements lay typically 10% from the measured ones, and within 25% four times in five, though small ones can be far off."}, "notes": ["The gradients are for atoms at rest. Vzz is the tensor's principal value of largest size. A coupling is the size of eQVzz/h, for the isotope's tabulated quadrupole moment Q (Stone, IAEA, INDC(NDS)-0833, 2021).", "Spin–orbit coupling is left out, which can move the gradients at and beside Hf. In our tests it moved some heavy elements' by next to nothing, and Bi's in Bi₂Se₃ by over half."], "caution": "Some of these results are doubtful; see the notes after them.", "values": {"sites": {"Hf": {"Vzz_1e21_V_per_m2": 13.6, "asymmetry": 0.0, "isotope": "177Hf", "quadrupole_coupling_size_MHz": 1110, "highest_NQR_line_MHz": 238}, "Cu": {"Vzz_1e21_V_per_m2": -2.89, "asymmetry": 0.0, "Vzz_axis": "along c", "isotope": "63Cu", "quadrupole_coupling_size_MHz": 15.4, "highest_NQR_line_MHz": 7.69}, "Zn": {"Vzz_1e21_V_per_m2": 2.68, "asymmetry": 0.85, "isotope": "67Zn", "quadrupole_coupling_size_MHz": 7.89, "highest_NQR_line_MHz": 2.14}}}, "structure": {"cell": {"a": 4.916, "c": 4.099}, "sites": [["Hf", "1a", 0, 0, 0], ["Cu", "2c", "1/3", "2/3", 0], ["Zn", "3g", 0.5, 0, 0.5]], "relaxed_in": "r²SCAN", "starting_structure": "a calculated one from the Alexandria database"}, "ground_state": {"method": "r²SCAN", "program": "dft", "energy_above_hull_meV_per_atom": 23, "magnetic_order": "none"}, "notes_on_the_results": {"notes": ["By Löwdin's projections, Cu's d orbitals hold 9.73 electrons, and dxy + dx²−y² − (dxz + dyz)/2 − dz² is −0.04, with z along the axis of Vzz. These counts move charge from anions to cations, so they compare only between sites with like neighbours, and to about 0.03 electron. A positive imbalance makes Vzz more positive, but uneven p orbitals, which aren't counted, often outweigh it.", "At Hf and Zn, a coarser mesh of k-points may change the gradient by up to a quarter, or by 0.04 × 10²¹ V/m² where it is small.", "Where the asymmetry is near 1, Vzz's sign and axis say little."]}, "run_times": {"this_property": ["r²SCAN single point with electric field gradients, 2 runs (6 atoms): 13 s (2,704 k-points) and 33 s (5,780 k-points) on 4 vCPUs.", "r²SCAN single point (6 atoms, 1,200 k-points): 14 s on 4 vCPUs (Intel Xeon).", "Together these used 4.0 vCPU-minutes."]}}